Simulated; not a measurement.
{"formula": "Ca5Zn2Sn", "space_group": "I4/mcm", "property": "core-level shift in X-ray photoemission", "of": {"line": "Sn 3d", "reference": "white tin, in space group 141"}, "method": {"name": "r²SCAN without spin–orbit coupling, with a core electron lifted to the Fermi level on one atom in a supercell of 64 atoms, and the valence electrons relaxed (ΔSCF). Our own script subtracts the reference crystal's result", "program": "VASP 6.6.1", "known_error": "Our only tests on magnets were ten lines of Fe, Co, Ni, NiO, Co₃Sn₂S₂, CuBi₂O₄ and VN (to which r²SCAN gives moments), of which divalent Cu's lay 1.5 eV below the measured one, and the others from 0.7 below to 0.4 above, while in ionic oxides without moments most lines were about 1 eV too high."}, "notes": ["A positive shift is a higher binding energy than the reference's. The initial-state part is from the level's depth in the ground state, and the screening part is positive where the hole is screened less well than in the reference. Satellites, vibrations and surfaces are left out.", "The level's depth is from the crystal's own cell, and the screening part from two runs of the supercell with the same settings, with the hole and without. There the hole's atom is a species of its own, and the others may have softer PAW files.", "The reference was calculated at its measured structure."], "caution": "The crystal's structure or ground state is in some doubt; see the notes after the results.", "values": {"binding_energy_from_the_fermi_level_eV": 484.26, "binding_energy_shift_eV": -0.64, "initial_state_part_eV": -0.75, "screening_part_eV": 0.11, "counted_from": "the Fermi level", "reference_counted_from": "the Fermi level"}, "structure": {"cell": {"a": 7.957, "c": 15.106}, "sites": [["Ca", "4c", 0, 0, 0], ["Ca", "16l", 0.1773, 0.6773, 0.1428], ["Zn", "8h", 0.3902, 0.8902, 0], ["Sn", "4a", 0, 0, 0.25]], "relaxed_in": "r²SCAN", "starting_structure": "a calculated one from the Alexandria database"}, "ground_state": {"method": "r²SCAN", "program": "our DFT code", "energy_above_hull_meV_per_atom": 8, "magnetic_order": "ferromagnetic", "kind_of_order_is_decided_in_this_method": false}, "notes_on_the_results": {"notes": ["The spins were started in the crystal's ferromagnetic order. The reference, white tin, is calculated with no moments allowed, so any shift includes what the moments themselves do.", "The remaining notes are on the crystal's structure and ground state.", "The magnetic order is undecided, since the lowest states are too close to rank with confidence. DFT often gives a metal weak moments that the real one lacks, so this one's may not be real."]}, "run_times": {"this_property": ["VASP, r²SCAN ground state with its core levels, 2 runs: 51 s (2 atoms, 4,320 k-points) and 10 min (16 atoms, 200 k-points, spin-polarised) on 16 vCPUs.", "VASP, r²SCAN ΔSCF core-level binding energy from a ground state and a core-hole run, 2 runs: 2.8 min (32 atoms, 3×3×3 k-mesh) and 83 min (64 atoms, 18 k-points, spin-polarised) on 16 vCPUs (AMD EPYC).", "Together these used 26 vCPU-hours.", "Its runs, timed or not, include those on its reference."]}}